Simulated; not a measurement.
{"property": "formation energy and charge levels of a defect in a 2D semiconductor or insulator", "host": "monolayer TiS₃ (ZrSe₃ type)", "formula": "TiS3", "defect": "W on a site of Ti", "symbol": "W_Ti", "series": ["Atoms on a site of Ti, in monolayer TiS₃, with what is put in changing", "Monolayers with W on the site of a cation, with the host changing"], "method": "Plane-wave PAW DFT in our DFT code, on a free-standing monolayer that repeats only in its plane, with no symmetry and no vibrations. r²SCAN+rVV10 made 75 rough relaxations in a cell of 64 sites at one k-point, from different sites, remade bonds, random moves and net spins, and from the lowest neutral shapes among 120 relaxations in a learned potential. The search had no starts from the learned potential PET-MAD. In 3,051 other cases its starts gave a neutral form over 0.1 eV (4% of a typical gap) below the other first starts' in 1.0%, and such a form of another defect in 2.4%. That test covered only neutral states. r²SCAN+rVV10 relaxed the lowest few at each charge in the main cell of 192 sites at Γ, and HSE06, which has no dispersion here, relaxed the lowest few of those, and each charge's shape at the next. r²SCAN+rVV10 also tried HSE06's lowest. rev-vdW-DF2 relaxed only r²SCAN+rVV10's lowest, or failing that HSE06's. Each of these three functionals has its own lattice, which is held. Forces were brought under 0.025 eV/Å. The charges from −2 to +2 were tried. The screened hybrid is a single point on HSE06's structure. It is r²SCAN with a share of exact exchange that follows the sheet's calculated screening, from 8% at short range to 100% at long range. Spin–orbit coupling is only in the values that name it, which are single points with any moment along the normal. Each listed charge's lowest state in the main cell was tested by our DFT code's search for lower electronic states. A charged cell is corrected to a lone defect by our own form of the dielectric-slab correction (after Komsa and others, Phys. Rev. X 4, 031044), with r²SCAN+rVV10's static polarisabilities and the far atoms' potentials. The large cell has 320 sites.", "lab_check_and_known_error": "This kind missed its lab check for levels, sites and ionisation energies, and passed it for the type of doping. The levels were measured by tunnelling in Mo and W dichalcogenides on substrates, while these sheets are free, and are themselves uncertain by 0.1 to 0.35 eV. With spin–orbit shifts added, HSE06's one-electron levels missed 21 measured depths by 0.30 eV on average (14% of the gap, against a mark of 10%), mostly by being shallower, and ordered 87% of clearly different pairs rightly. Its charge transition levels missed 12 by 0.29 eV (15%), the screened hybrid's by 0.27 (14%), and both ordered only 55% rightly. HSE06 had the measured type of doping in 24 of 26 cases, and the site, shape or spin in 10 of 14, some of them measured on thicker crystals, and two hosts' ionisation energies missed by 3% on average. Before doubtful measurements were set aside those were 25 of 29, 10 of 15 and, for three hosts, 6%. No formation energy was checked against a measurement. In r²SCAN+rVV10, and mostly in Mo and W dichalcogenides, a cell about twice as large moved formation energies and levels by 0.02 eV on average (under 1% of the mean energy or gap), though a shallow carrier's can move by 0.2. In that functional VASP repeated 49 formation energies to 0.02 eV on average (0.7% of their mean size), and 99 levels to under 0.01 eV (0.3% of the gap). In 59 cases from across this kind, a search with three times the starts found an HSE06 state that was over 0.1 eV lower (4% of a typical gap) at 10 of 195 charges, by up to 0.85 eV, though at none in a Mo or W dichalcogenide.", "definitions": "A defect counts as named while its guests stay near their sites and no other atom leaves its own by most of a bond. Other defects of the same atoms, such as swaps, weren't searched in full. Charge transition levels are thermodynamic, between the lowest shapes and spins found at each charge, and include the weakly screened energy of charging a sheet in vacuum. Of the band gaps, only the screened hybrid's and G₀W₀'s have that energy too, so a level just beyond another method's edge (a negative depth) can be inside a free sheet's gap. The screened hybrid's depths can be a few tenths of an eV too large, as its gap is mostly wider than G₀W₀'s and lacks spin–orbit coupling. A substrate or a dielectric would narrow the gap, and make donors and acceptors shallower. A carrier spreads over the cell if its mean weight on the outer half of the atoms is over 60% of that on all. A charge that is only such a carrier isn't counted, and a method that doesn't hold a charge has no value for its levels. A defect that is positive at mid-gap acts as a donor, and one that is negative as an acceptor, while a neutral one may still be a deep trap. There two charges are given where a level lies within 0.1 eV, and a neutral defect's spread carrier counts as given up. The screening length is 2π times the in-plane polarisability. One-electron levels are Kohn–Sham eigenvalues above that method's valence band, aligned by the far atoms with no charge correction. They're among the ten bands on either side of the last filled one, less those that spread over the cell. Without spin or spin–orbit coupling each holds two electrons. HSE06's solid reservoirs have r²SCAN+rVV10's cells, which are scaled to its own minimum unless they hold layers, chains or molecules. In a limit that is rich in one of the host's elements, the monolayer sets the other's, and no further compound is considered. A method in which the monolayer is unstable against its elements has no such limits. Heights count from the bent sheet, and nearest atoms are in Å from the defect's middle, with z along the normal. Moments are Hirshfeld's. A small v is a vacancy.", "notes": ["In HSE06 the level to the charge +2 lies well inside the valence band, and isn't listed.", "At the charge -1, r²SCAN+rVV10 didn't hold a further electron at the defect.", "At the charge -2, r²SCAN+rVV10 didn't hold a further electron at the defect."], "host_values": {"lattice_constants_Å": {"HSE06": [3.395, 5.007], "r²SCAN+rVV10": [3.401, 5.007], "rev-vdW-DF2": [3.396, 4.993]}, "bonds_in_HSE06_Å": {"S–S": [2.03], "Ti–S": [2.44, 2.47, 2.66]}, "band_gap_eV": {"HSE06": 1.09, "screened hybrid": 1.51, "r²SCAN+rVV10": 0.52, "rev-vdW-DF2": 0.3, "r²SCAN+rVV10 with spin–orbit coupling": 0.52, "G₀W₀ from r²SCAN, on HSE06's structure": 1.37}, "valence_band_from_the_vacuum_eV": {"HSE06": -5.76, "screened hybrid": -6.03, "r²SCAN+rVV10": -5.59, "rev-vdW-DF2": -5.58, "r²SCAN+rVV10 with spin–orbit coupling": -5.59}, "static_screening_length_in_r²SCAN+rVV10_Å": 69.6, "formation_energy_eV_per_formula_unit": {"HSE06": -4.48, "r²SCAN+rVV10": -4.47, "rev-vdW-DF2": -4.16}}, "formation_energy_when_neutral_eV": {"caution": "Some of these results are doubtful; see the notes after them.", "from bcc W and hcp Ti": {"HSE06": 2.98, "r²SCAN+rVV10": 2.88, "rev-vdW-DF2": 2.45, "r²SCAN+rVV10 in the large cell": 2.91}, "on the two limits": "They are lower bounds, since a guest's own compounds with the host's elements may form first, which can raise them by several eV.", "Ti-rich, with W from bcc W": {"HSE06": 2.98, "r²SCAN+rVV10": 2.88, "rev-vdW-DF2": 2.45}, "S-rich, with W from bcc W": {"HSE06": -1.51, "r²SCAN+rVV10": -1.59, "rev-vdW-DF2": -1.71}, "notes_on_the_results": {"caution": ["The defect overlaps its images, so this value depends on the cell's size. In r²SCAN+rVV10 it moves by +0.15 eV from Γ to the zone's boundary."]}}, "charge_with_the_Fermi_level_at_mid_gap": {"HSE06": "+1 or 0", "screened hybrid": "+1 or 0", "r²SCAN+rVV10": "0", "rev-vdW-DF2": "0"}, "charges_stable_within_the_gap": {"HSE06": [1, 0], "screened hybrid": [1, 0]}, "charge_transition_levels": [{"transition": "(+1/0)", "from_the_vacuum_eV": {"HSE06": -5.23, "screened hybrid": -5.31, "r²SCAN+rVV10": -5.44, "rev-vdW-DF2": -5.69, "r²SCAN+rVV10 with spin–orbit coupling": -5.44, "r²SCAN+rVV10 in the large cell": -5.42}, "above_the_valence_band_eV": {"HSE06": 0.53, "screened hybrid": 0.72, "r²SCAN+rVV10": 0.15, "rev-vdW-DF2": -0.11, "r²SCAN+rVV10 with spin–orbit coupling": 0.15, "r²SCAN+rVV10 in the large cell": 0.17}, "below_the_conduction_band_eV": {"HSE06": 0.56, "screened hybrid": 0.79, "r²SCAN+rVV10": 0.37, "rev-vdW-DF2": 0.41, "r²SCAN+rVV10 with spin–orbit coupling": 0.37, "r²SCAN+rVV10 in the large cell": 0.35}}], "agreement_of_the_methods": "HSE06, r²SCAN+rVV10 and rev-vdW-DF2 agree on the sign of the formation energy from the elements, and span 0.53 eV, or 18% of the largest. HSE06, screened hybrid, r²SCAN+rVV10 and rev-vdW-DF2 agree on its charge at mid-gap, though a level lies close to there. From the vacuum, the 4 functionals' (+1/0) levels span 0.46 eV, or 42% of HSE06's gap.", "states": [{"charge": 1, "method": "HSE06", "net_spin_μB": 1, "structure": "One W lies 0.07 Å inwards from a site of Ti, with 8 S at 2.43 (×2), 2.48 (×4) and 2.56 (×2) Å and 2 Ti at 3.40 Å.", "largest_moments_μB": ["W 0.69"], "Bader_charges_e": ["W +1.76"], "one_electron_levels_in_the_gap_eV": {"HSE06": ["0.97: down, empty, 58% on Ti, 32% on S, 10% on W"], "r²SCAN+rVV10 with spin–orbit coupling": ["0.40: empty"]}, "charge_correction_eV": 0.71, "nearest_atoms": ["W 0.00 0.00 1.24", "S 1.66 1.01 2.78", "S 1.66 -1.01 2.78", "S -1.66 1.01 2.78", "S -1.66 -1.01 2.78", "S 1.72 0.00 -0.49", "S -1.72 0.00 -0.49", "S 0.00 2.42 0.41", "S 0.00 -2.42 0.41", "Ti -3.40 0.00 1.29", "Ti 3.40 0.00 1.29"]}, {"charge": 0, "method": "HSE06", "net_spin_μB": 0, "structure": "One W lies 0.06 Å inwards from a site of Ti, with 8 S at 2.46 (×2), 2.48 (×4) and 2.57 (×2) Å and 2 Ti at 3.29 Å.", "Bader_charges_e": ["W +1.65"], "one_electron_levels_in_the_gap_eV": {"HSE06": ["0.38: filled, 37% on S, 36% on W, 27% on Ti"], "r²SCAN+rVV10 with spin–orbit coupling": ["0.28 (×2): filled"]}, "nearest_atoms": ["W 0.00 0.00 1.25", "S 1.63 -1.00 2.83", "S -1.63 1.00 2.83", "S 1.63 1.00 2.83", "S -1.63 -1.00 2.83", "S 1.71 0.00 -0.51", "S -1.71 0.00 -0.51", "S 0.00 -2.43 0.40", "S 0.00 2.43 0.40", "Ti 3.29 0.00 1.30", "Ti -3.29 0.00 1.30"], "next_states_found": [{"higher_by_eV": {"HSE06": 0.28}, "net_spin_μB": 2, "structure": "One W lies 0.07 Å inwards from a site of Ti, with 8 S at 2.43 (×2), 2.48 (×4) and 2.56 (×2) Å and 2 Ti at 3.41 Å."}]}], "lowest_neutral_shapes_of_the_search": [{"method": "r²SCAN+rVV10, roughly, in the small cell", "above_the_lowest_eV": 0.0, "net_spin_μB": 0, "structure": "One W lies on a site of Ti, with 8 S at 2.46 (×2), 2.50 (×4) and 2.58 (×2) Å and 2 Ti at 3.28 Å."}, {"method": "r²SCAN+rVV10, roughly, in the small cell", "above_the_lowest_eV": 0.95, "net_spin_μB": 0, "structure": "One W lies 0.12 Å sideways from a site of Ti, with 8 S at 2.34, 2.41, 2.49 (×3), 2.51, 2.59 and 2.65 Å and 2 Ti at 3.24 and 3.54 Å. Of the host's atoms, these have drawn together: S–S from 2.97 to 2.23 Å. Of the host's atoms, these have drawn apart: S–S from 2.04 to 2.59 Å."}, {"method": "r²SCAN+rVV10, roughly, in the small cell", "above_the_lowest_eV": 1.58, "net_spin_μB": 0, "structure": "One S lies 0.67 Å beyond the sheet's outer plane of atoms, with 1 S at 2.07 Å and 1 Ti at 2.39 Å. One W lies 0.11 Å inwards and 0.22 Å sideways from a site of Ti, with 7 S at 2.31, 2.40, 2.43, 2.45, 2.49, 2.52 and 2.58 Å and 2 Ti at 3.08 and 3.58 Å. A site of S is empty, and around it S–Ti is 2.43 Å, against 2.49 Å in the perfect sheet. Those two sites are 2.49 Å apart. Of the host's atoms, these have drawn apart: S–Ti from 2.49 to 3.00 Å."}], "run_times": ["r²SCAN+rVV10 single point in our DFT code (64 atoms): 19 s on 4 vCPUs (AMD EPYC).", "r²SCAN+rVV10 rough relaxations of the search, up to eight in turn, in our DFT code, 16 runs (64 atoms): 56 to 1,765 s each on 4 vCPUs (AMD EPYC 9755).", "relaxations with a learned potential, and not DFT (64 atoms): 3 s on one shared H100.", "r²SCAN+rVV10 single point in our DFT code, 5 runs (192 atoms): 58 to 250 s each on 16 vCPUs (AMD EPYC, AMD EPYC 9755, Intel Xeon 6975P-C).", "r²SCAN+rVV10 relaxation in our DFT code, 10 runs (192 atoms): 161 to 518 s each on 16 vCPUs (AMD EPYC 9755, Intel Xeon 6975P-C).", "HSE06 single point in our DFT code (192 atoms): 14 s on one H200.", "HSE06 relaxation in our DFT code, 4 runs (192 atoms): 15 to 21 s each on one H100.", "HSE06 search for a lower electronic state in our DFT code, 3 runs (192 atoms): 42 to 75 s each on one H100.", "r²SCAN+rVV10 search for a lower electronic state in our DFT code, 3 runs (192 atoms): 854 to 3,284 s each on 16 vCPUs (AMD EPYC 9755).", "screened hybrid single point in our DFT code (192 atoms): 42 s on one H200.", "screened hybrid single point with a search for a lower electronic state in our DFT code, 3 runs (192 atoms): 68 to 143 s each on one H100.", "rev-vdW-DF2 single point in our DFT code (192 atoms): 39 s on 16 vCPUs (AMD EPYC).", "rev-vdW-DF2 relaxation with a search for a lower electronic state in our DFT code, 3 runs (192 atoms): 192 to 438 s each on 16 vCPUs (AMD EPYC 9755).", "r²SCAN+rVV10 spin–orbit single point in our DFT code (192 atoms): 20 s on one H200.", "r²SCAN+rVV10 spin–orbit single point with a search for a lower electronic state in our DFT code, 3 runs (192 atoms): 26 to 56 s each on one H100.", "r²SCAN+rVV10 single point in our DFT code (320 atoms): 13 s on one H200.", "r²SCAN+rVV10 relaxation in our DFT code, 3 runs (320 atoms): 19 to 35 s each on one H100."]}